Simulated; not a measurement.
{"formula": "K2TcCl6", "space_group": "Fm-3m", "property": "band gap and magnetic moments under pressure", "method": {"name": "r²SCAN+rVV10, from cells of slightly less and more volume with the shape and atoms relaxed, at 0 K", "program": "dft", "known_error": "In our tests of r²SCAN on nine mostly stiff crystals without moments, the gap's dE/d ln V was on average 1.0 eV from the measured one and its dE/dP 7 meV per GPa, though a soft crystal's error per GPa can be many times that, and those tests say nothing of a magnet's slopes."}, "notes": ["The remaining notes are on the crystal's structure and ground state.", "Without a U, the gap in r²SCAN+rVV10 of a compound with moments on an open d shell can be several times too narrow.", "r²SCAN+rVV10 can choose the wrong magnetic order, or give one to a crystal that really has none."], "caution": "Some of these results are doubtful; see the notes after them.", "structure": {"cell": {"a": 9.712}, "sites": [["K", "8c", 0.25, 0.25, 0.25], ["Tc", "4a", 0, 0, 0], ["Cl", "24e", 0.2426, 0, 0]], "relaxed_in": "r²SCAN+rVV10", "starting_structure": "a calculated one from the Materials Project"}, "values": {"gap_slope_with_pressure_meV_per_GPa": -85.5, "gap_slope_with_log_volume_eV": 1.78, "least_direct_gap_slope_with_log_volume_eV": 1.4, "log_moment_slope_with_log_volume": 0.09, "hydrostatic_bulk_modulus_GPa": 20.8}, "ground_state": {"method": "r²SCAN+rVV10", "program": "dft", "energy_above_hull_meV_per_atom": 0, "band_gap_eV": 1.85, "magnetic_order": "antiferromagnetic"}, "notes_on_the_results": {"notes": ["With 2% less and more volume (steps of 0.02 in ln V), and the shape and atoms relaxed, in the same magnetic order, the pressure changes by +0.44 and −0.39 GPa, which is a bulk modulus of 20.8 GPa.", "The r²SCAN+rVV10 gap changes by −37 meV when squeezed and by +35 meV when stretched, so dE/d ln V is 1.78 eV and dE/dP is −85.5 meV per GPa.", "The least direct gap changes by −29 meV when squeezed and by +27 meV when stretched, so its dE/d ln V is 1.40 eV and its dE/dP is −67.4 meV per GPa.", "The integral of the spin density's size, which is 0.36 μB per atom, changes by −0.18% when squeezed and by +0.17% when stretched, so d ln m/d ln V is 0.09.", "Its elastic constants didn't settle whether the structure is mechanically stable, and these results are for it with its symmetry kept."]}, "run_times": {"this_property": ["r²SCAN+rVV10 relaxation in a fixed cell, 7 runs (18 atoms, 96 k-points, spin-polarised): from 12 s to 17 s (both of those: 2 steps) on 16 vCPUs (AMD EPYC), summing to 1.7 min.", "r²SCAN+rVV10 single point with band energies, 3 runs (18 atoms, 96 k-points, bands at 22 k-points, spin-polarised): 14 to 16 s each on 16 vCPUs (AMD EPYC), summing to 45 s.", "Together these used 39 vCPU-minutes."]}}